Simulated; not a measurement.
{"formula": "BaGaAs", "space_group": "P3m1", "property": "relaxed structure and formation energy", "method": {"name": "r²SCAN+rVV10", "program": "dft"}, "notes": ["A learned potential took the relaxation's first steps, and DFT finished it. No distortion of lower symmetry was looked for, except any that an order of spins or orbitals brings, so the crystal may be unstable against one.", "The hull is built from a list of measured and predicted phases of these elements, in the same method. Most of those were relaxed by a learned potential and then loosely by DFT, which in a few left the potential's cell as it was.", "The formation energy is relative to bcc Ba, α-Ga and grey As.", "Our list of phases has no other structure of this formula, so none was compared."], "caution": "Some of these results are doubtful; see the notes after them.", "values": {"formation_energy_eV_per_atom": -0.885, "energy_above_hull_meV_per_atom": 121, "cohesive_energy_eV_per_atom": 3.66, "band_gap_eV": 0.31, "gap_is_direct": false, "least_direct_gap_eV": 0.82, "density_g_per_cm3": 5.54, "volume_Å3_per_atom": 28.15, "magnetic_order": "none", "dimensions_of_bonding": 3, "is_polar": true, "nearest_neighbours_Å": {"Ga–As": 2.67, "Ba–Ga": 3.26}, "neighbours": {"Ba": "3 Ga at 3.26 Å and 3 As at 3.32 Å [3 more As at 3.92 Å]", "Ga": "3 As at 2.67 Å and 3 Ba at 3.26 Å", "As": "3 Ga at 2.67 Å and 3 Ba at 3.32 Å"}, "lowest_mixture_of_other_formulas": [{"formula": "Ba7Ga4As9", "space_group": "Pmmn", "share_of_atoms": 0.494, "formation_energy_eV_per_atom": -1.121, "structure_is_from": "the Materials Project"}, {"formula": "Ba3GaAs3", "space_group": "Pnma", "share_of_atoms": 0.259, "formation_energy_eV_per_atom": -1.243, "structure_is_from": "the Materials Project"}, {"formula": "BaGa4", "space_group": "I4/mmm", "share_of_atoms": 0.247, "formation_energy_eV_per_atom": -0.527, "structure_is_from": "the Materials Project"}], "energy_above_that_mixture_meV_per_atom": 121}, "structure": {"cell": {"a": 4.326, "c": 5.211}, "sites": [["Ba", "1a", 0, 0, 0], ["Ga", "1b", "1/3", "2/3", 0.4008], ["As", "1c", "2/3", "1/3", 0.5809]], "relaxed_in": "r²SCAN+rVV10", "before_relaxation": {"source": "a calculated one from the Alexandria database", "space_group": "P3m1", "cell": {"a": 4.425, "c": 5.22}, "sites": [["Ba", "1a", 0, 0, 0], ["Ga", "1b", "1/3", "2/3", 0.4053], ["As", "1c", "2/3", "1/3", 0.5859]]}}, "notes_on_the_results": {"notes": ["With a gap as narrow as this crystal's, r²SCAN+rVV10 can put the wrong valley lowest, as it does in Ge.", "Through its 3 As, Ba shares edges with 3 Ga, and corners with 6 Ba (Ba–As–Ba 81°) and 3 Ga. Through its 3 As, Ga shares edges with 3 Ba, and corners with 3 Ba and 6 Ga (Ga–As–Ga 108°).", "No moments survive from a start with parallel spins.", "The band gap is indirect, from a point near k = (0.14, 0, 0.33) to Γ. The least direct gap lies at a point near k = (0.13, 0, 0.32). Here k is in the reciprocal axes of the conventional cell.", "In r²SCAN+rVV10, a gap as narrow as this crystal's is often half the real one, or less."], "on_the_method": {"known_error": "On compounds with a large volume per atom in our tests, it missed measured formation enthalpies by 0.06 eV per atom and volumes by 1.7% on average. Its competing phases and elements may have used any of our builds. Put on one zero, their energies agreed within 0.13 meV per atom in nine of ten, but about one magnetic run in fifty ended in another state."}}, "run_times": {"relaxation_and_ground_state": ["The learned potential PET-MAD, first guess at the structure, which DFT may not use (3 atoms): 10 s on 4 vCPUs (AMD EPYC).", "r²SCAN+rVV10 single point, 4 runs (3 atoms): from 5 s (144 k-points, light settings) to 8 s (135 k-points, spin-polarised) on 4 vCPUs (AMD EPYC), summing to 25 s.", "r²SCAN+rVV10 relaxation (3 atoms, 288 k-points, 6 steps): 12 s on 4 vCPUs (AMD EPYC).", "r²SCAN+rVV10 single point with band energies, 4 runs (3 atoms, 288 k-points): from 6 s (bands at 21 k-points) to 15 s (bands at 171 k-points) on 4 vCPUs (AMD EPYC), summing to 35 s.", "Together these used 5.5 vCPU-minutes."]}}